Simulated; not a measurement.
{"formula": "SrCo2O4", "space_group": "Pmmn", "property": "relaxed structure and formation energy", "method": {"name": "r²SCAN+U (U = 2.3 eV on Co)", "program": "dft", "known_error": "On oxides and halides with a U in our tests, it missed measured formation enthalpies by 0.03 eV per atom and volumes by 1% on average. Its competing phases and elements may have used any of our builds. Put on one zero, their energies agreed within 0.13 meV per atom in nine of ten, but about one magnetic run in fifty ended in another state."}, "notes": ["A learned potential took the relaxation's first steps, and DFT finished it. No distortion of lower symmetry was looked for, except any that an order of spins or orbitals brings, so the crystal may be unstable against one.", "The hull is built from a list of measured and predicted phases of these elements, in the same method. Most of those were relaxed by a learned potential and then loosely by DFT, which in a few left the potential's cell as it was.", "The energies of the metals with a U, and of O₂, F₂ and Cl₂, each have a shift that is fitted to measured formation enthalpies.", "A label such as Sr1 counts that element's sites, in the structure's order.", "The formation energy is relative to fcc Sr (ferromagnetic in r²SCAN, unlike the real metal; the moments lower that metal by about 8 meV per Sr atom), Co's fitted energy and O₂'s fitted energy.", "In a compound of low-spin Fe, Co or Ni without moments, the gap in r²SCAN+U can be too wide as well as too narrow."], "caution": "Some of these results are doubtful; see the notes after them.", "structure": {"origin_choice": 2, "cell": {"a": 5.697, "b": 11.413, "c": 4.946}, "sites": [["Sr", "2a", 0.25, 0.25, 0.1351], ["Sr", "2b", 0.25, 0.75, 0.4558], ["Co", "4c", 0, 0, 0], ["Co", "4e", 0.25, 0.0033, 0.5004], ["O", "4e", 0.25, 0.0876, 0.8295], ["O", "4e", 0.25, 0.5836, 0.1653], ["O", "8g", 0.0021, 0.5894, 0.6656]], "relaxed_in": "r²SCAN+U (U = 2.3 eV on Co)", "before_relaxation": {"source": "a guess, made by putting other elements into another crystal's structure, and relaxing or resizing it with learned potentials", "space_group": "Pmmn", "origin_choice": 2, "cell": {"a": 5.699, "b": 11.426, "c": 4.944}, "sites": [["Sr", "2a", 0.25, 0.25, 0.1326], ["Sr", "2b", 0.25, 0.75, 0.4575], ["Co", "4c", 0, 0, 0], ["Co", "4e", 0.25, 0.0031, 0.4997], ["O", "4e", 0.25, 0.0868, 0.8288], ["O", "4e", 0.25, 0.5835, 0.1644], ["O", "8g", 0.0017, 0.5891, 0.666]]}}, "values": {"formation_energy_eV_per_atom": -1.83, "energy_above_hull_meV_per_atom": 0, "band_gap_eV": 2.71, "gap_is_direct": false, "least_direct_gap_eV": 2.79, "density_g_per_cm3": 5.57, "volume_Å3_per_atom": 11.48, "magnetic_order": "none", "dimensions_of_bonding": 3, "is_polar": false, "nearest_neighbours_Å": {"Co–O": 1.89, "Sr–O": 2.38}, "neighbours": {"Sr1 and Sr2": "6 O at 2.38 to 2.54 Å [distorted SrO₆ trigonal prism]", "Co1 and Co2": "6 O at 1.89 to 1.94 Å [CoO₆ octahedron, angles 84 to 97°]", "O1 and O2": "3 Co at 1.89 to 1.93 Å and 1 Sr at 2.38 to 2.39 Å", "O3": "3 Co (1 at 1.92 and 2 at 1.94 Å) and 2 Sr at 2.53 and 2.54 Å"}, "shortest_distances_of_other_pairs_Å": {"Co–Co": 2.85, "Sr–Co": 2.9, "Sr–Sr": 3.49}, "lowest_mixture_of_other_formulas": [{"formula": "Sr6Co5O15", "space_group": "R3", "share_of_atoms": 0.464, "formation_energy_eV_per_atom": -2.112, "structure_is_from": "the Materials Project"}, {"formula": "Co3O4", "space_group": "Fd-3m", "share_of_atoms": 0.375, "formation_energy_eV_per_atom": -1.309, "structure_is_from": "the Materials Project"}, {"formula": "Sr2Co2O5", "space_group": "Pnma", "share_of_atoms": 0.161, "formation_energy_eV_per_atom": -2.108, "structure_is_from": "the Materials Project"}], "energy_above_that_mixture_meV_per_atom": -20}, "notes_on_the_results": {"notes": ["Through its 6 O, Sr1 shares edges with 2 Sr and 6 Co, and corners with 6 Co. Through its 6 O, Sr2 shares faces with 2 Co, edges with 2 Sr, and corners with 12 Co. Through its 6 O, Co1 shares edges with 2 Sr and 6 Co, and corners with 4 Sr. Through its 6 O, Co2 shares a face with 1 Sr, edges with 1 Sr and 6 Co, and corners with 5 Sr.", "Another structure of this formula, one built by analogy with a form of MgCo₂O₄, in space group Fd-3m, lies 229 meV per atom above the crystal.", "Not all of this formula's structures in our list were calculated, and another may lie nearer to the crystal in energy than the one that is 229 meV per atom higher.", "The relaxed crystal is itself among the listed phases, one built by analogy with a form of CaCo₂O₄.", "No lower state came from starting with parallel or opposed spins.", "Occupations of the d shells' natural orbitals, out of 1 for each spin, with U = 2.3 eV on Co: Co1, 0.99 × 3, 0.34, 0.32 in both spins; Co2, 0.99 × 3, 0.34, 0.32 in both spins.", "A run that starts from free atoms' orbitals, with high parallel spins, ends instead in another insulating state with moments of 3.0 μB. That lies 287 meV per atom above the lowest state that a search of the orbitals finds, with both on a starting guess that a learned potential had relaxed and DFT hadn't.", "The band gap is indirect, from a point near k = (0.35, 0, 0.1) to the zone-boundary point k = (0, 0, 0.5). The least direct gap lies at the zone-boundary point k = (0, 0, 0.5). Here k is in the reciprocal axes of the conventional cell."]}, "run_times": {"relaxation_and_ground_state": ["The learned potential PET-OMat, first guess at the structure, which DFT may not use (28 atoms): 10 s on 4 vCPUs (AMD EPYC).", "r²SCAN+U single point, 4 runs (28 atoms): from 13 s (36 k-points, light settings) to 49 s (36 k-points, spin-polarised) on 4 vCPUs (AMD EPYC), summing to 2.4 min.", "r²SCAN+U single point, 8 runs: from 14 s (28 atoms, 120 k-points) to 46 s (28 atoms, 80 k-points, spin-polarised, light settings) on 16 vCPUs (AMD EPYC), summing to 3.3 min.", "r²SCAN+U search for the lowest filling of the orbitals, 2 runs (28 atoms, 8 k-points, spin-polarised, light settings): 16 to 18 min each on 4 vCPUs (AMD EPYC).", "r²SCAN+U relaxation (28 atoms, 36 k-points, 5 steps): 9 s on 16 vCPUs (AMD EPYC).", "r²SCAN+U single point with band energies, 3 runs (28 atoms, 120 k-points): from 18 s (bands at 25 k-points) to 29 s (bands at 71 k-points) on 16 vCPUs (AMD EPYC), summing to 67 s.", "Together these used 3.7 vCPU-hours."]}}